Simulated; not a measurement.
{"formula": "CaRh2Al10", "space_group": "Cmcm", "property": "plasma frequency and Fermi velocity", "method": {"name": "r²SCAN", "program": "The DFT code and BoltzTraP2 26.3.1", "known_error": "In our tests on 28 metals, its plasma frequencies missed the measured ones by 13% in the median and were mostly too high, most of all in the magnets Fe and FeSn, at 1.7 and 2.6 times the measured."}, "notes": ["BoltzTraP2 interpolated the bands from 1547 irreducible k-points. The sums over the Fermi surface are at 300 K, without spin–orbit coupling. The plasma frequency is Drude's, unscreened. All electrons are taken to have one mean free path λ, which isn't calculated. Correlations that make electrons heavier are left out."], "values": {"plasma_frequency_eV": 2.85, "rms_fermi_velocity_1e5_m_per_s": 5.7, "resistivity_times_mean_free_path_1e-16_ohm_m2": 36.1, "lowest_plasma_frequency_eV": 2.59, "highest_plasma_frequency_eV": 3.0, "resistivity_times_mean_free_path_along_best_axis_1e-16_ohm_m2": 34.6, "resistivity_times_mean_free_path_along_worst_axis_1e-16_ohm_m2": 39.0}, "structure": {"cell": {"a": 9.042, "b": 10.267, "c": 9.065}, "sites": [["Ca", "4c", 0, 0.1251, 0.25], ["Rh", "8d", 0.25, 0.25, 0], ["Al", "8e", 0.225, 0, 0], ["Al", "8f", 0, 0.1585, 0.6009], ["Al", "8f", 0, 0.3792, 0.0538], ["Al", "8g", 0.1476, 0.6268, 0.25], ["Al", "8g", 0.2267, 0.3653, 0.25]], "relaxed_in": "r²SCAN", "starting_structure": "a calculated one from the Alexandria database"}, "ground_state": {"method": "r²SCAN", "program": "dft", "energy_above_hull_meV_per_atom": 0, "magnetic_order": "none"}, "notes_on_the_results": {"notes": ["The plasma frequency is 3.00 eV along a, 2.95 along c and 2.59 along b, with a root mean square of 2.85. On their own k-mesh, these sums have 0.16 states per eV and atom at the Fermi level.", "The resistivity times λ is 34.6 × 10⁻¹⁶ Ω m² along a, 35.1 along c and 39.0 along b, with a harmonic mean of 36.1."]}, "run_times": {"this_property": ["r²SCAN single point with band energies, 10 runs (26 atoms, 108 k-points): from 12 s (bands at 42 k-points) to 58 s (bands at 774 k-points) on 16 vCPUs (AMD EPYC), summing to 5.5 min.", "BoltzTraP2, band interpolation and Boltzmann transport, 5 runs (26 atoms, 7 bands): from 3 s (42 irreducible k-points) to 12 s (1,547 irreducible k-points) on 4 vCPUs (AMD EPYC), summing to 26 s.", "Together these used 89 vCPU-minutes."]}}